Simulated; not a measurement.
{"formula": "CsCdAuS2", "space_group": "Cmme", "property": "relaxed structure and ground state", "method": {"name": "PBE0", "program": "dft", "in_general": "The crystal is relaxed with density functional theory in a plane-wave PAW code, using PBE0, a hybrid functional with a quarter of exact exchange, with spin. DFT starts from a learned potential's guess (PET-MAD or PET-OMat) where that lies near the starting structure, and from the starting structure too where the guess goes far. A few collinear magnetic orders are tried wherever a moment survives, and the relaxation keeps the starting symmetry unless such an order lowers it. All this is at 0 K, for perfectly ordered crystals, without zero-point energy, spin–orbit coupling, a Hubbard U or long-range dispersion forces. Here r²SCAN relaxes each crystal first and searches its magnetic orders. PBE0 then relaxes it again on a coarser k-mesh, and its energy is corrected to the usual mesh by the change that r²SCAN shows between the two. In HSE06, where we tested it, that leaves an error of about 2 meV per atom in an insulator, and up to 20 in a metal. Where both functionals give a crystal no moments and a gap of over 0.15 eV, and r²SCAN shows that the coarser mesh displaces its structure, that is corrected in the same way."}, "structure": {"cell": {"a": 6.767, "b": 14.192, "c": 6.151}, "sites": [["Cs", "4g", 0, 0.25, 0.2666], ["Cd", "4a", 0.25, 0, 0], ["Au", "4d", 0, 0, 0.5], ["S", "8m", 0, 0.1043, 0.7904]], "relaxed_in": "PBE0", "starting_structure": "a measured one from the Crystallography Open Database", "before_relaxation": {"space_group": "Cmme", "cell": {"a": 6.583, "b": 14.055, "c": 6.037}, "sites": [["Cs", "4g", 0, 0.25, 0.2719], ["Cd", "4a", 0.25, 0, 0], ["Au", "4d", 0, 0, 0.5], ["S", "8m", 0, 0.1087, 0.7881]]}}, "values": {"volume_Å3_per_atom": 29.54, "density_g_per_cm3": 5.69, "formation_energy_eV_per_atom": -0.84, "band_gap_eV": 3.81, "least_direct_gap_eV": 4.18, "magnetic_order": "none"}, "measured": ["Measured at an unlisted temperature: a = 6.583 Å, b = 14.055 Å and c = 6.037 Å (Chemistry - A European Journal, 1998; COD 1510375). The relaxed volume is 5.8% larger. In the measured cell, the relaxed fractional coordinates put every atom within 0.07 Å of its measured place."], "notes_on_the_results": {"notes": ["Relaxed CsCdAuS₂: space group Cmme, 10 atoms in the primitive cell, 29.54 Å³ per atom, 5.69 g/cm³", "Neighbours: Cs has 8 S (2 at 3.59, 2 at 3.83 and 4 at 3.98 Å) and 2 Au at 3.83 Å [CsS₈ cube]. Cd has 4 S at 2.59 Å [CdS₄ tetrahedron, angles 98 to 120°]. Au has 2 S at 2.32 Å (180° apart). S has 1 Au at 2.32 Å, 2 Cd at 2.59 Å and 4 Cs (1 at 3.59, 1 at 3.83 and 2 at 3.98 Å). The shortest Cd–Cd distance is 3.38 Å, Au–Au 3.38 Å and Cd–Au 3.51 Å.", "Formation energy: −0.840 eV per atom, from bcc Cs (space group Im-3m), hcp Cd (space group P6_3/mmc), fcc Au (space group Fm-3m) and orthorhombic S₈ (space group Fddd).", "Magnetism: no moments.", "r²SCAN had relaxed the crystal to 28.79 Å³ per atom.", "Band gap (PBE0): 3.81 eV, indirect, from the zone-boundary point k = (0, 1, 0.5) to a point near k = (0, 0, 0.07). The least direct gap is 4.18 eV, at a point near k = (0, 0, 0.07). On this structure r²SCAN's gap is 2.56 eV, and its least direct gap is 2.95 eV. Here k is in the reciprocal axes of the conventional cell."]}, "run_times": {"this_calculation": ["r²SCAN single point, 4 runs (10 atoms): from 6 s (3×3×3 k-mesh) to 37 s (36 k-points, spin-polarised) on 4 vCPUs, summing to 75 s.", "r²SCAN relaxation (10 atoms, 36 k-points, 5 steps): 17 s on 4 vCPUs (AMD EPYC).", "PBE0 relaxation (10 atoms, 3×3×3 k-mesh, 5 steps): 45 s on 16 vCPUs (AMD EPYC).", "r²SCAN single point with band energies, 3 runs (10 atoms, 36 k-points): from 14 s (bands at 17 k-points) to 54 s (bands at 63 k-points) on 4 vCPUs (Intel Xeon), summing to 92 s.", "PBE0 single point with band energies (10 atoms, 36 k-points, bands at 3 k-points): 30 s on 16 vCPUs (AMD EPYC).", "Together these used 32 vCPU-minutes."]}}